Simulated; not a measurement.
{"material": "amorphous SiTiO₄ on GaN", "family": "amorphous insulators on GaN and silicon carbide", "design": {"channel": "GaN", "host": "Si", "guest": "Ti", "share": 0.5, "nitrogen": 0}, "what": "one periodic stack of amorphous SiTiO₄ and GaN(0001), with two interfaces", "formula": "Ga120Ti19H18N120O85Si19", "method": "Quenched from the melt with the learned potential PET-MAD, and partly relaxed in r²SCAN with the channel's inner planes held. The barriers use this stack's line-up, HSE06 edges for the channel, and dielectric-dependent PBE0 edges for the vibrating glass. The channel is two mirrored halves, whose backs are capped with hydrogen and face each other across a gap.", "check_against_measurements": {"summary": "Barriers for holes were compared with 18 photoemission values from three groups, mostly of simple oxides on GaN. A change of insulator within one group's values was 0.63 eV off, against 1.03 eV for predicting no change, but among the metal oxides alone it was hardly better than predicting no change. Barriers for electrons failed the same check (1.6 eV off, no better than no change), and oxynitrides, the interface's own dipole and the other properties are unchecked.", "properties": {"barrier for holes": {"bar": "missed, with an error in a change of 0.63 eV, where 0.5 was allowed and predicting no change gives 1.03", "least_change_taken_as_resolved": "0.65 eV"}}, "failed": {"barrier for electrons": "an error in a change of 1.63 eV, against a bar of 0.50 and 1.60 for predicting no change"}}, "known_limit": "Against 12 measured cases on GaN and SiC, ten of this method's conduction edges were within about 0.8 eV, as often high as low. MgO's was about 3 eV too low, and that of an oxide of Al and Ti 1.5 eV too high. So a change in the barrier for electrons between insulators was no better than predicting none.", "caveats": ["By our own rule, a cell is partly crystallised if its cations' strongest Bragg peak is over half a perfect crystal's. Glassy ones have 0.15 to 0.4 of it, and some lie between.", "The hybrid's gaps of these glasses can miss those of real films by about 2 eV either way. Silica's is 9.9 eV against a measured 8.9 (Afanas'ev and Stesmans, 2000), and MgO's barriers on GaN are 2.3 eV for holes and 0.1 for electrons, against a measured 1.2 and 2.8 (Supardan and colleagues, 2019)."], "against_photoemission": "This very pair wasn't compared. In the check's SiO₂ on GaN, the barrier for holes is within 0.1 eV of the median of 2 series of measurements (whose values span 1.2 eV). In the check's TiO₂ on GaN, the insulator's conduction edge over the channel's valence edge is 0.53 eV above one group's measured value, and the barrier for holes is 0.34 eV above one group's measured value. This design may miss by another amount.", "quench_ps": 13.8, "partly_crystallised": false, "strongest_bragg_peak_of_the_cations": 0.229, "barriers_ev": {"electrons": 1.817, "holes": 1.608}, "r2scan_gap_at_one_k_point_ev": 2.056, "largest_force_left_ev_angstrom": 0.036, "structure_from_learned_potential": {"lattice_angstrom": [[9.567, 5.524, 0.0], [-9.567, 5.524, 0.0], [0.0, 0.0, 47.56]], "sites_fractional": [["Ga", 0.9935, 0.5015, 0.5916], ["Ga", 0.1684, 0.8326, 0.5843], ["Ga", 0.0001, 0.0035, 0.5922], ["Ga", 0.1681, 0.3352, 0.589], ["Ga", 0.3289, 0.6715, 0.5885], ["Ga", 0.3336, 0.1728, 0.5917], ["Ga", 0.5015, 0.5197, 0.5878], ["Ga", 0.6552, 0.8225, 0.5864], ["Ga", 0.5073, 0.9992, 0.5912], ["Ga", 0.6592, 0.3325, 0.5915], ["Ga", 0.8301, 0.6742, 0.5908], ["Ga", 0.8316, 0.1676, 0.5893], ["N", 0.157, 0.6626, 0.5745], ["N", 0.338, 0.004, 0.5789], ["N", 0.1669, 0.1663, 0.5755], ["N", 0.3307, 0.5069, 0.5758], ["N", 0.4956, 0.8343, 0.5743], ["N", 0.4961, 0.3426, 0.578], ["N", 0.6702, 0.6667, 0.5724], ["N", 0.8288, 0.996, 0.5778], ["N", 0.6643, 0.1692, 0.5765], ["N", 0.8253, 0.5015, 0.5783], ["N", 0.0026, 0.8373, 0.5775], ["N", 0.9994, 0.3366, 0.5774], ["Ga", 0.165, 0.6646, 0.5341], ["Ga", 0.3358, 0.0022, 0.5356], ["Ga", 0.1669, 0.1663, 0.5354], ["Ga", 0.333, 0.5007, 0.5349], ["Ga", 0.4993, 0.8337, 0.5343], ["Ga", 0.4997, 0.3347, 0.5361], ["Ga", 0.6673, 0.6661, 0.5332], ["Ga", 0.8335, 0.9997, 0.5359], ["Ga", 0.6663, 0.1671, 0.5356], ["Ga", 0.8319, 0.5002, 0.5365], ["Ga", 0.9987, 0.834, 0.5354], ["Ga", 0.0002, 0.3344, 0.5358], ["N", 0.0, 0.5, 0.5219], ["N", 0.1667, 0.8333, 0.5219], ["N", 0.0, 0.0, 0.5219], ["N", 0.1667, 0.3333, 0.5219], ["N", 0.3333, 0.6667, 0.5219], ["N", 0.3333, 0.1667, 0.5219], ["N", 0.5, 0.5, 0.5219], ["N", 0.6667, 0.8333, 0.5219], ["N", 0.5, 0.0, 0.5219], ["N", 0.6667, 0.3333, 0.5219], ["N", 0.8333, 0.6667, 0.5219], ["N", 0.8333, 0.1667, 0.5219], ["Ga", 0.0, 0.5, 0.4807], ["Ga", 0.1667, 0.8333, 0.4807], ["Ga", 0.0, 0.0, 0.4807], ["Ga", 0.1667, 0.3333, 0.4807], ["Ga", 0.3333, 0.6667, 0.4807], ["Ga", 0.3333, 0.1667, 0.4807], ["Ga", 0.5, 0.5, 0.4807], ["Ga", 0.6667, 0.8333, 0.4807], ["Ga", 0.5, 0.0, 0.4807], ["Ga", 0.6667, 0.3333, 0.4807], ["Ga", 0.8333, 0.6667, 0.4807], ["Ga", 0.8333, 0.1667, 0.4807], ["N", 0.1667, 0.6667, 0.4673], ["N", 0.3333, 1.0, 0.4673], ["N", 0.1667, 0.1667, 0.4673], ["N", 0.3333, 0.5, 0.4673], ["N", 0.5, 0.8333, 0.4673], ["N", 0.5, 0.3333, 0.4673], ["N", 0.6667, 0.6667, 0.4673], ["N", 0.8333, 1.0, 0.4673], ["N", 0.6667, 0.1667, 0.4673], ["N", 0.8333, 0.5, 0.4673], ["N", 0.0, 0.8333, 0.4673], ["N", 1.0, 0.3333, 0.4673], ["Ga", 0.1667, 0.6667, 0.4261], ["Ga", 0.3333, 1.0, 0.4261], ["Ga", 0.1667, 0.1667, 0.4261], ["Ga", 0.3333, 0.5, 0.4261], ["Ga", 0.5, 0.8333, 0.4261], ["Ga", 0.5, 0.3333, 0.4261], ["Ga", 0.6667, 0.6667, 0.4261], ["Ga", 0.8333, 1.0, 0.4261], ["Ga", 0.6667, 0.1667, 0.4261], ["Ga", 0.8333, 0.5, 0.4261], ["Ga", 0.0, 0.8333, 0.4261], ["Ga", 1.0, 0.3333, 0.4261], ["N", 0.0, 0.5, 0.4127], ["N", 0.1667, 0.8333, 0.4127], ["N", 0.0, 0.0, 0.4127], ["N", 0.1667, 0.3333, 0.4127], ["N", 0.3333, 0.6667, 0.4127], ["N", 0.3333, 0.1667, 0.4127], ["N", 0.5, 0.5, 0.4127], ["N", 0.6667, 0.8333, 0.4127], ["N", 0.5, 0.0, 0.4127], ["N", 0.6667, 0.3333, 0.4127], ["N", 0.8333, 0.6667, 0.4127], ["N", 0.8333, 0.1667, 0.4127], ["Ga", 0.0, 0.5, 0.3715], ["Ga", 0.1667, 0.8333, 0.3715], ["Ga", 0.0, 0.0, 0.3715], ["Ga", 0.1667, 0.3333, 0.3715], ["Ga", 0.3333, 0.6667, 0.3715], ["Ga", 0.3333, 0.1667, 0.3715], ["Ga", 0.5, 0.5, 0.3715], ["Ga", 0.6667, 0.8333, 0.3715], ["Ga", 0.5, 0.0, 0.3715], ["Ga", 0.6667, 0.3333, 0.3715], ["Ga", 0.8333, 0.6667, 0.3715], ["Ga", 0.8333, 0.1667, 0.3715], ["N", 0.1667, 0.6667, 0.358], ["N", 0.3333, 1.0, 0.358], ["N", 0.1667, 0.1667, 0.358], ["N", 0.3333, 0.5, 0.358], ["N", 0.5, 0.8333, 0.358], ["N", 0.5, 0.3333, 0.358], ["N", 0.6667, 0.6667, 0.358], ["N", 0.8333, 1.0, 0.358], ["N", 0.6667, 0.1667, 0.358], ["N", 0.8333, 0.5, 0.358], ["N", 0.0, 0.8333, 0.358], ["N", 1.0, 0.3333, 0.358], ["H", 0.3333, 1.0, 0.3366], ["H", 0.1667, 0.1667, 0.3366], ["H", 0.3333, 0.5, 0.3366], ["H", 0.5, 0.8333, 0.3366], ["H", 0.6667, 0.6667, 0.3366], ["H", 0.6667, 0.1667, 0.3366], ["H", 0.8333, 0.5, 0.3366], ["H", 0.0, 0.8333, 0.3366], ["H", 1.0, 0.3333, 0.3366], ["Ga", 0.0075, 0.5039, 0.9984], ["Ga", 0.1717, 0.8378, 0.0004], ["Ga", 0.004, 0.0055, 1.0], ["Ga", 0.1798, 0.3381, 0.9991], ["Ga", 0.3384, 0.6701, 0.002], ["Ga", 0.3328, 0.1662, 0.0009], ["Ga", 0.513, 0.5086, 0.9974], ["Ga", 0.673, 0.8415, 0.9995], ["Ga", 0.4991, 0.9995, 0.9989], ["Ga", 0.668, 0.3355, 0.006], ["Ga", 0.8393, 0.6726, 0.9995], ["Ga", 0.8415, 0.1728, 0.001], ["N", 0.1693, 0.6701, 0.0138], ["N", 0.3363, 0.0009, 0.0149], ["N", 0.1694, 0.1692, 0.0143], ["N", 0.3457, 0.5052, 0.0133], ["N", 0.5057, 0.8387, 0.0136], ["N", 0.5013, 0.3365, 0.0131], ["N", 0.6754, 0.6761, 0.0134], ["N", 0.8375, 0.0053, 0.0143], ["N", 0.669, 0.1678, 0.0128], ["N", 0.8374, 0.5021, 0.0129], ["N", 0.0053, 0.8386, 0.0132], ["N", 0.0116, 0.3414, 0.0128], ["Ga", 0.1669, 0.6674, 0.0545], ["Ga", 0.3335, 0.9996, 0.0549], ["Ga", 0.1664, 0.1668, 0.0547], ["Ga", 0.3352, 0.5002, 0.0542], ["Ga", 0.5013, 0.8343, 0.0544], ["Ga", 0.4984, 0.334, 0.0548], ["Ga", 0.6676, 0.6681, 0.0541], ["Ga", 0.8338, 0.9999, 0.0547], ["Ga", 0.6665, 0.1648, 0.0549], ["Ga", 0.8357, 0.502, 0.0548], ["Ga", 0.0011, 0.8347, 0.0543], ["Ga", 0.0027, 0.3351, 0.054], ["N", 0.0, 0.5, 0.0681], ["N", 0.1667, 0.8333, 0.0681], ["N", 0.0, 0.0, 0.0681], ["N", 0.1667, 0.3333, 0.0681], ["N", 0.3333, 0.6667, 0.0681], ["N", 0.3333, 0.1667, 0.0681], ["N", 0.5, 0.5, 0.0681], ["N", 0.6667, 0.8333, 0.0681], ["N", 0.5, 0.0, 0.0681], ["N", 0.6667, 0.3333, 0.0681], ["N", 0.8333, 0.6667, 0.0681], ["N", 0.8333, 0.1667, 0.0681], ["Ga", 0.0, 0.5, 0.1092], ["Ga", 0.1667, 0.8333, 0.1092], ["Ga", 0.0, 0.0, 0.1092], ["Ga", 0.1667, 0.3333, 0.1092], ["Ga", 0.3333, 0.6667, 0.1092], ["Ga", 0.3333, 0.1667, 0.1092], ["Ga", 0.5, 0.5, 0.1092], ["Ga", 0.6667, 0.8333, 0.1092], ["Ga", 0.5, 0.0, 0.1092], ["Ga", 0.6667, 0.3333, 0.1092], ["Ga", 0.8333, 0.6667, 0.1092], ["Ga", 0.8333, 0.1667, 0.1092], ["N", 0.1667, 0.6667, 0.1227], ["N", 0.3333, 1.0, 0.1227], ["N", 0.1667, 0.1667, 0.1227], ["N", 0.3333, 0.5, 0.1227], ["N", 0.5, 0.8333, 0.1227], ["N", 0.5, 0.3333, 0.1227], ["N", 0.6667, 0.6667, 0.1227], ["N", 0.8333, 1.0, 0.1227], ["N", 0.6667, 0.1667, 0.1227], ["N", 0.8333, 0.5, 0.1227], ["N", 0.0, 0.8333, 0.1227], ["N", 1.0, 0.3333, 0.1227], ["Ga", 0.1667, 0.6667, 0.1638], ["Ga", 0.3333, 1.0, 0.1638], ["Ga", 0.1667, 0.1667, 0.1638], ["Ga", 0.3333, 0.5, 0.1638], ["Ga", 0.5, 0.8333, 0.1638], ["Ga", 0.5, 0.3333, 0.1638], ["Ga", 0.6667, 0.6667, 0.1638], ["Ga", 0.8333, 1.0, 0.1638], ["Ga", 0.6667, 0.1667, 0.1638], ["Ga", 0.8333, 0.5, 0.1638], ["Ga", 0.0, 0.8333, 0.1638], ["Ga", 1.0, 0.3333, 0.1638], ["N", 0.0, 0.5, 0.1773], ["N", 0.1667, 0.8333, 0.1773], ["N", 0.0, 0.0, 0.1773], ["N", 0.1667, 0.3333, 0.1773], ["N", 0.3333, 0.6667, 0.1773], ["N", 0.3333, 0.1667, 0.1773], ["N", 0.5, 0.5, 0.1773], ["N", 0.6667, 0.8333, 0.1773], ["N", 0.5, 0.0, 0.1773], ["N", 0.6667, 0.3333, 0.1773], ["N", 0.8333, 0.6667, 0.1773], ["N", 0.8333, 0.1667, 0.1773], ["Ga", 0.0, 0.5, 0.2184], ["Ga", 0.1667, 0.8333, 0.2184], ["Ga", 0.0, 0.0, 0.2184], ["Ga", 0.1667, 0.3333, 0.2184], ["Ga", 0.3333, 0.6667, 0.2184], ["Ga", 0.3333, 0.1667, 0.2184], ["Ga", 0.5, 0.5, 0.2184], ["Ga", 0.6667, 0.8333, 0.2184], ["Ga", 0.5, 0.0, 0.2184], ["Ga", 0.6667, 0.3333, 0.2184], ["Ga", 0.8333, 0.6667, 0.2184], ["Ga", 0.8333, 0.1667, 0.2184], ["N", 0.1667, 0.6667, 0.2319], ["N", 0.3333, 1.0, 0.2319], ["N", 0.1667, 0.1667, 0.2319], ["N", 0.3333, 0.5, 0.2319], ["N", 0.5, 0.8333, 0.2319], ["N", 0.5, 0.3333, 0.2319], ["N", 0.6667, 0.6667, 0.2319], ["N", 0.8333, 1.0, 0.2319], ["N", 0.6667, 0.1667, 0.2319], ["N", 0.8333, 0.5, 0.2319], ["N", 0.0, 0.8333, 0.2319], ["N", 1.0, 0.3333, 0.2319], ["H", 0.3333, 1.0, 0.2533], ["H", 0.1667, 0.1667, 0.2533], ["H", 0.3333, 0.5, 0.2533], ["H", 0.5, 0.8333, 0.2533], ["H", 0.6667, 0.6667, 0.2533], ["H", 0.6667, 0.1667, 0.2533], ["H", 0.8333, 0.5, 0.2533], ["H", 0.0, 0.8333, 0.2533], ["H", 1.0, 0.3333, 0.2533], ["O", 0.8111, 0.7168, 0.8645], ["O", 0.6008, 0.2829, 0.6283], ["Ti", 0.2511, 0.1445, 0.7858], ["O", 0.639, 0.5176, 0.7739], ["O", 0.5313, 0.9595, 0.6286], ["Ti", 0.7069, 0.9436, 0.7875], ["Si", 0.6398, 0.1523, 0.7436], ["O", 0.0642, 0.6726, 0.8569], ["O", 0.0454, 0.0589, 0.6286], ["O", 0.5959, 0.032, 0.8625], ["Ti", 0.9244, 0.1099, 0.9416], ["O", 0.9272, 0.7598, 0.7655], ["O", 0.9526, 0.9829, 0.8543], ["O", 0.3317, 0.022, 0.9163], ["Ti", 0.7239, 0.0678, 0.6555], ["Ti", 0.032, 0.6723, 0.9397], ["Si", 0.1198, 0.0857, 0.8506], ["Si", 0.6715, 0.5324, 0.6816], ["O", 0.0671, 0.2429, 0.9209], ["O", 0.2502, 0.0222, 0.7555], ["O", 0.2159, 0.3382, 0.6254], ["O", 0.5989, 0.5349, 0.963], ["O", 0.7043, 0.7964, 0.7658], ["O", 0.465, 0.9924, 0.9612], ["O", 0.6656, 0.0483, 0.7635], ["O", 0.4814, 0.2293, 0.8806], ["Si", 0.8995, 0.2883, 0.7], ["O", 0.601, 0.1242, 0.6708], ["Ti", 0.7284, 0.5954, 0.9347], ["O", 0.3861, 0.7119, 0.6777], ["O", 0.2153, 0.8685, 0.7144], ["O", 0.3579, 0.4653, 0.699], ["Ti", 0.0833, 0.7632, 0.7494], ["O", 0.7636, 0.2263, 0.7206], ["Si", 0.9393, 0.5374, 0.6604], ["O", 0.8138, 0.7546, 0.6238], ["O", 0.1488, 0.4782, 0.87], ["O", 0.9062, 0.2258, 0.8691], ["O", 0.13, 0.1596, 0.7229], ["O", 0.4332, 0.2654, 0.7914], ["O", 0.1785, 0.2059, 0.6735], ["Si", 0.8034, 0.8421, 0.849], ["O", 0.6374, 0.432, 0.915], ["Ti", 0.0115, 0.0567, 0.6956], ["Si", 0.3918, 0.6254, 0.7053], ["Si", 0.3322, 0.0031, 0.9502], ["O", 0.4848, 0.0475, 0.7304], ["O", 0.2858, 0.9155, 0.6609], ["O", 0.7146, 0.7387, 0.9194], ["O", 0.348, 0.1342, 0.7002], ["Ti", 0.2048, 0.6613, 0.8717], ["O", 0.7707, 0.0038, 0.9142], ["O", 0.7024, 0.2351, 0.9033], ["O", 0.3246, 0.1734, 0.6319], ["Ti", 0.5035, 0.2079, 0.6592], ["O", 0.0452, 0.3778, 0.7156], ["O", 0.8849, 0.1471, 0.6836], ["O", 0.0667, 0.6822, 0.6737], ["O", 0.242, 0.3391, 0.9636], ["Si", 0.2327, 0.3295, 0.9299], ["O", 0.7752, 0.8127, 0.8154], ["O", 0.7428, 0.4214, 0.865], ["O", 0.5478, 0.3675, 0.6799], ["O", 0.8771, 0.0883, 0.7952], ["Si", 0.3325, 0.1438, 0.8967], ["Ti", 0.7825, 0.6803, 0.7897], ["Si", 0.547, 0.8793, 0.8483], ["Ti", 0.3104, 0.2868, 0.7089], ["O", 0.909, 0.6238, 0.9127], ["O", 0.687, 0.8801, 0.9618], ["O", 0.8163, 0.1717, 0.6274], ["O", 0.4275, 0.3316, 0.7401], ["O", 0.1601, 0.6929, 0.7691], ["O", 0.1859, 0.8522, 0.9596], ["O", 0.2838, 0.6149, 0.7291], ["Ti", 0.7174, 0.7564, 0.7282], ["O", 0.8625, 0.1966, 0.9631], ["O", 0.8538, 0.9176, 0.7135], ["O", 0.9927, 0.0237, 0.9618], ["O", 0.0163, 0.5304, 0.9601], ["O", 0.6169, 0.6245, 0.6648], ["O", 0.5095, 0.7958, 0.9167], ["Ti", 0.1021, 0.5251, 0.7417], ["O", 0.0038, 0.6063, 0.7281], ["O", 0.6297, 0.2798, 0.7585], ["O", 0.043, 0.3548, 0.8235], ["O", 0.0085, 0.3884, 0.7688], ["Si", 0.6408, 0.3331, 0.8909], ["O", 0.7147, 0.8951, 0.6526], ["Ti", 0.0222, 0.2678, 0.7906], ["O", 0.2846, 0.7106, 0.6231], ["Si", 0.5392, 0.3556, 0.7655], ["O", 0.0573, 0.9234, 0.6824], ["O", 0.3085, 0.4893, 0.9178], ["O", 0.3862, 0.7692, 0.8571], ["Si", 0.6809, 0.7429, 0.6411], ["O", 0.3266, 0.1325, 0.9639], ["O", 0.3323, 0.6647, 0.9641], ["Si", 0.0614, 0.3251, 0.8559], ["Ti", 0.3814, 0.8231, 0.6503], ["O", 0.5517, 0.7245, 0.7163], ["O", 0.8966, 0.391, 0.6759], ["O", 0.5538, 0.6919, 0.6172], ["Si", 0.1871, 0.1939, 0.64], ["O", 0.1998, 0.6897, 0.9109], ["O", 0.3053, 0.252, 0.9143], ["O", 0.5718, 0.8943, 0.8146], ["O", 0.8834, 0.6812, 0.9618], ["Si", 0.1483, 0.8464, 0.6815], ["Ti", 0.8704, 0.5986, 0.8544], ["Si", 0.3331, 0.0299, 0.7259], ["O", 0.7157, 0.6001, 0.7126], ["Si", 0.6629, 0.8453, 0.9288], ["O", 0.2105, 0.0589, 0.8736], ["Ti", 0.7422, 0.1173, 0.8862], ["Ti", 0.3379, 0.6582, 0.9281], ["O", 0.8008, 0.5505, 0.6628], ["O", 0.172, 0.248, 0.7796], ["O", 0.9782, 0.5307, 0.6283], ["O", 0.6717, 0.8532, 0.8613], ["O", 0.1494, 0.2436, 0.8557], ["O", 0.8435, 0.6073, 0.8171], ["O", 0.1703, 0.067, 0.8193]]}, "structure_after_r2scan": {"lattice_angstrom": [[9.567, 5.524, 0.0], [-9.567, 5.524, 0.0], [0.0, 0.0, 47.56]], "sites_fractional": [["Ga", 0.9927, 0.4988, 0.5917], ["Ga", 0.1666, 0.832, 0.5845], ["Ga", 0.9986, 0.0016, 0.5916], ["Ga", 0.1671, 0.3328, 0.5895], ["Ga", 0.3276, 0.6674, 0.5889], ["Ga", 0.3324, 0.1707, 0.592], ["Ga", 0.5004, 0.5172, 0.5883], ["Ga", 0.6541, 0.8186, 0.5869], ["Ga", 0.5053, 0.9958, 0.5917], ["Ga", 0.6586, 0.3296, 0.5915], ["Ga", 0.828, 0.671, 0.5906], ["Ga", 0.8301, 0.1649, 0.5897], ["N", 0.1569, 0.6621, 0.575], ["N", 0.3372, 0.0024, 0.5789], ["N", 0.1665, 0.1647, 0.5756], ["N", 0.3291, 0.5031, 0.5759], ["N", 0.4945, 0.831, 0.5748], ["N", 0.4953, 0.3404, 0.5782], ["N", 0.6689, 0.6646, 0.5723], ["N", 0.8269, 0.9935, 0.5777], ["N", 0.6627, 0.1658, 0.5766], ["N", 0.8249, 0.4994, 0.5781], ["N", 0.0003, 0.835, 0.5773], ["N", 0.9982, 0.3337, 0.5776], ["Ga", 0.165, 0.6645, 0.5345], ["Ga", 0.3359, 0.0023, 0.5358], ["Ga", 0.167, 0.1665, 0.5355], ["Ga", 0.3328, 0.5002, 0.5351], ["Ga", 0.4992, 0.8334, 0.5346], ["Ga", 0.4996, 0.3348, 0.5363], ["Ga", 0.6671, 0.666, 0.5332], ["Ga", 0.833, 0.9993, 0.536], ["Ga", 0.6661, 0.1666, 0.5357], ["Ga", 0.8317, 0.4999, 0.5365], ["Ga", 0.9984, 0.8337, 0.5354], ["Ga", 0.0001, 0.3338, 0.536], ["N", 0.0, 0.5, 0.5219], ["N", 0.1667, 0.8333, 0.5219], ["N", 0.0, 0.0, 0.5219], ["N", 0.1667, 0.3333, 0.5219], ["N", 0.3333, 0.6667, 0.5219], ["N", 0.3333, 0.1667, 0.5219], ["N", 0.5, 0.5, 0.5219], ["N", 0.6667, 0.8333, 0.5219], ["N", 0.5, 0.0, 0.5219], ["N", 0.6667, 0.3333, 0.5219], ["N", 0.8333, 0.6667, 0.5219], ["N", 0.8333, 0.1667, 0.5219], ["Ga", 0.0, 0.5, 0.4807], ["Ga", 0.1667, 0.8333, 0.4807], ["Ga", 0.0, 0.0, 0.4807], ["Ga", 0.1667, 0.3333, 0.4807], ["Ga", 0.3333, 0.6667, 0.4807], ["Ga", 0.3333, 0.1667, 0.4807], ["Ga", 0.5, 0.5, 0.4807], ["Ga", 0.6667, 0.8333, 0.4807], ["Ga", 0.5, 0.0, 0.4807], ["Ga", 0.6667, 0.3333, 0.4807], ["Ga", 0.8333, 0.6667, 0.4807], ["Ga", 0.8333, 0.1667, 0.4807], ["N", 0.1667, 0.6667, 0.4673], ["N", 0.3333, 1.0, 0.4673], ["N", 0.1667, 0.1667, 0.4673], ["N", 0.3333, 0.5, 0.4673], ["N", 0.5, 0.8333, 0.4673], ["N", 0.5, 0.3333, 0.4673], ["N", 0.6667, 0.6667, 0.4673], ["N", 0.8333, 1.0, 0.4673], ["N", 0.6667, 0.1667, 0.4673], ["N", 0.8333, 0.5, 0.4673], ["N", 0.0, 0.8333, 0.4673], ["N", 1.0, 0.3333, 0.4673], ["Ga", 0.1667, 0.6667, 0.4261], ["Ga", 0.3333, 1.0, 0.4261], ["Ga", 0.1667, 0.1667, 0.4261], ["Ga", 0.3333, 0.5, 0.4261], ["Ga", 0.5, 0.8333, 0.4261], ["Ga", 0.5, 0.3333, 0.4261], ["Ga", 0.6667, 0.6667, 0.4261], ["Ga", 0.8333, 1.0, 0.4261], ["Ga", 0.6667, 0.1667, 0.4261], ["Ga", 0.8333, 0.5, 0.4261], ["Ga", 0.0, 0.8333, 0.4261], ["Ga", 1.0, 0.3333, 0.4261], ["N", 0.0, 0.5, 0.4127], ["N", 0.1667, 0.8333, 0.4127], ["N", 0.0, 0.0, 0.4127], ["N", 0.1667, 0.3333, 0.4127], ["N", 0.3333, 0.6667, 0.4127], ["N", 0.3333, 0.1667, 0.4127], ["N", 0.5, 0.5, 0.4127], ["N", 0.6667, 0.8333, 0.4127], ["N", 0.5, 0.0, 0.4127], ["N", 0.6667, 0.3333, 0.4127], ["N", 0.8333, 0.6667, 0.4127], ["N", 0.8333, 0.1667, 0.4127], ["Ga", 0.0, 0.5, 0.3715], ["Ga", 0.1667, 0.8333, 0.3715], ["Ga", 0.0, 0.0, 0.3715], ["Ga", 0.1667, 0.3333, 0.3715], ["Ga", 0.3333, 0.6667, 0.3715], ["Ga", 0.3333, 0.1667, 0.3715], ["Ga", 0.5, 0.5, 0.3715], ["Ga", 0.6667, 0.8333, 0.3715], ["Ga", 0.5, 0.0, 0.3715], ["Ga", 0.6667, 0.3333, 0.3715], ["Ga", 0.8333, 0.6667, 0.3715], ["Ga", 0.8333, 0.1667, 0.3715], ["N", 0.1667, 0.6667, 0.358], ["N", 0.3333, 1.0, 0.358], ["N", 0.1667, 0.1667, 0.358], ["N", 0.3333, 0.5, 0.358], ["N", 0.5, 0.8333, 0.358], ["N", 0.5, 0.3333, 0.358], ["N", 0.6667, 0.6667, 0.358], ["N", 0.8333, 1.0, 0.358], ["N", 0.6667, 0.1667, 0.358], ["N", 0.8333, 0.5, 0.358], ["N", 0.0, 0.8333, 0.358], ["N", 1.0, 0.3333, 0.358], ["H", 0.3333, 1.0, 0.3366], ["H", 0.1667, 0.1667, 0.3366], ["H", 0.3333, 0.5, 0.3366], ["H", 0.5, 0.8333, 0.3366], ["H", 0.6667, 0.6667, 0.3366], ["H", 0.6667, 0.1667, 0.3366], ["H", 0.8333, 0.5, 0.3366], ["H", 0.0, 0.8333, 0.3366], ["H", 1.0, 0.3333, 0.3366], ["Ga", 0.0059, 0.5004, 0.9992], ["Ga", 0.1698, 0.8342, 0.0005], ["Ga", 0.002, 0.0021, 0.0001], ["Ga", 0.1792, 0.3348, 0.999], ["Ga", 0.3372, 0.6667, 0.0017], ["Ga", 0.3309, 0.1621, 0.0008], ["Ga", 0.5137, 0.5031, 0.9976], ["Ga", 0.6707, 0.8375, 0.0001], ["Ga", 0.4979, 0.9969, 0.999], ["Ga", 0.6666, 0.3345, 0.0051], ["Ga", 0.8375, 0.6688, 0.999], ["Ga", 0.8397, 0.1697, 0.0008], ["N", 0.1688, 0.6673, 0.0138], ["N", 0.3348, 0.9973, 0.0149], ["N", 0.168, 0.1659, 0.0143], ["N", 0.3453, 0.5021, 0.013], ["N", 0.5037, 0.8356, 0.0136], ["N", 0.4988, 0.3314, 0.0136], ["N", 0.6742, 0.6725, 0.0133], ["N", 0.8357, 0.0024, 0.0143], ["N", 0.6679, 0.1664, 0.0125], ["N", 0.8365, 0.4998, 0.0131], ["N", 0.0037, 0.8355, 0.0132], ["N", 0.0105, 0.3374, 0.0128], ["Ga", 0.167, 0.6673, 0.0545], ["Ga", 0.3333, 0.9993, 0.0549], ["Ga", 0.1663, 0.1664, 0.0546], ["Ga", 0.3352, 0.4998, 0.054], ["Ga", 0.5007, 0.8339, 0.0544], ["Ga", 0.4981, 0.3333, 0.0548], ["Ga", 0.6675, 0.6676, 0.0541], ["Ga", 0.8337, 0.9997, 0.0547], ["Ga", 0.6663, 0.1649, 0.0546], ["Ga", 0.8352, 0.5016, 0.0547], ["Ga", 0.0008, 0.8342, 0.0542], ["Ga", 0.0025, 0.3345, 0.054], ["N", 0.0, 0.5, 0.0681], ["N", 0.1667, 0.8333, 0.0681], ["N", 0.0, 0.0, 0.0681], ["N", 0.1667, 0.3333, 0.0681], ["N", 0.3333, 0.6667, 0.0681], ["N", 0.3333, 0.1667, 0.0681], ["N", 0.5, 0.5, 0.0681], ["N", 0.6667, 0.8333, 0.0681], ["N", 0.5, 0.0, 0.0681], ["N", 0.6667, 0.3333, 0.0681], ["N", 0.8333, 0.6667, 0.0681], ["N", 0.8333, 0.1667, 0.0681], ["Ga", 0.0, 0.5, 0.1092], ["Ga", 0.1667, 0.8333, 0.1092], ["Ga", 0.0, 0.0, 0.1092], ["Ga", 0.1667, 0.3333, 0.1092], ["Ga", 0.3333, 0.6667, 0.1092], ["Ga", 0.3333, 0.1667, 0.1092], ["Ga", 0.5, 0.5, 0.1092], ["Ga", 0.6667, 0.8333, 0.1092], ["Ga", 0.5, 0.0, 0.1092], ["Ga", 0.6667, 0.3333, 0.1092], ["Ga", 0.8333, 0.6667, 0.1092], ["Ga", 0.8333, 0.1667, 0.1092], ["N", 0.1667, 0.6667, 0.1227], ["N", 0.3333, 1.0, 0.1227], ["N", 0.1667, 0.1667, 0.1227], ["N", 0.3333, 0.5, 0.1227], ["N", 0.5, 0.8333, 0.1227], ["N", 0.5, 0.3333, 0.1227], ["N", 0.6667, 0.6667, 0.1227], ["N", 0.8333, 1.0, 0.1227], ["N", 0.6667, 0.1667, 0.1227], ["N", 0.8333, 0.5, 0.1227], ["N", 0.0, 0.8333, 0.1227], ["N", 1.0, 0.3333, 0.1227], ["Ga", 0.1667, 0.6667, 0.1638], ["Ga", 0.3333, 1.0, 0.1638], ["Ga", 0.1667, 0.1667, 0.1638], ["Ga", 0.3333, 0.5, 0.1638], ["Ga", 0.5, 0.8333, 0.1638], ["Ga", 0.5, 0.3333, 0.1638], ["Ga", 0.6667, 0.6667, 0.1638], ["Ga", 0.8333, 1.0, 0.1638], ["Ga", 0.6667, 0.1667, 0.1638], ["Ga", 0.8333, 0.5, 0.1638], ["Ga", 0.0, 0.8333, 0.1638], ["Ga", 1.0, 0.3333, 0.1638], ["N", 0.0, 0.5, 0.1773], ["N", 0.1667, 0.8333, 0.1773], ["N", 0.0, 0.0, 0.1773], ["N", 0.1667, 0.3333, 0.1773], ["N", 0.3333, 0.6667, 0.1773], ["N", 0.3333, 0.1667, 0.1773], ["N", 0.5, 0.5, 0.1773], ["N", 0.6667, 0.8333, 0.1773], ["N", 0.5, 0.0, 0.1773], ["N", 0.6667, 0.3333, 0.1773], ["N", 0.8333, 0.6667, 0.1773], ["N", 0.8333, 0.1667, 0.1773], ["Ga", 0.0, 0.5, 0.2184], ["Ga", 0.1667, 0.8333, 0.2184], ["Ga", 0.0, 0.0, 0.2184], ["Ga", 0.1667, 0.3333, 0.2184], ["Ga", 0.3333, 0.6667, 0.2184], ["Ga", 0.3333, 0.1667, 0.2184], ["Ga", 0.5, 0.5, 0.2184], ["Ga", 0.6667, 0.8333, 0.2184], ["Ga", 0.5, 0.0, 0.2184], ["Ga", 0.6667, 0.3333, 0.2184], ["Ga", 0.8333, 0.6667, 0.2184], ["Ga", 0.8333, 0.1667, 0.2184], ["N", 0.1667, 0.6667, 0.2319], ["N", 0.3333, 1.0, 0.2319], ["N", 0.1667, 0.1667, 0.2319], ["N", 0.3333, 0.5, 0.2319], ["N", 0.5, 0.8333, 0.2319], ["N", 0.5, 0.3333, 0.2319], ["N", 0.6667, 0.6667, 0.2319], ["N", 0.8333, 1.0, 0.2319], ["N", 0.6667, 0.1667, 0.2319], ["N", 0.8333, 0.5, 0.2319], ["N", 0.0, 0.8333, 0.2319], ["N", 1.0, 0.3333, 0.2319], ["H", 0.3333, 1.0, 0.2533], ["H", 0.1667, 0.1667, 0.2533], ["H", 0.3333, 0.5, 0.2533], ["H", 0.5, 0.8333, 0.2533], ["H", 0.6667, 0.6667, 0.2533], ["H", 0.6667, 0.1667, 0.2533], ["H", 0.8333, 0.5, 0.2533], ["H", 0.0, 0.8333, 0.2533], ["H", 1.0, 0.3333, 0.2533], ["O", 0.7978, 0.6803, 0.863], ["O", 0.5967, 0.2732, 0.6278], ["Ti", 0.2307, 0.1196, 0.7868], ["O", 0.6101, 0.4959, 0.7738], ["O", 0.5179, 0.9466, 0.629], ["Ti", 0.6839, 0.9231, 0.7869], ["Si", 0.6172, 0.1328, 0.7433], ["O", 0.0468, 0.6407, 0.8558], ["O", 0.0389, 0.0484, 0.6283], ["O", 0.5782, 0.9947, 0.8642], ["Ti", 0.9198, 0.0995, 0.9413], ["O", 0.8932, 0.7305, 0.7609], ["O", 0.9321, 0.9487, 0.8552], ["O", 0.325, 0.009, 0.9164], ["Ti", 0.7085, 0.0509, 0.6552], ["Ti", 0.0268, 0.6594, 0.9404], ["Si", 0.0984, 0.055, 0.851], ["Si", 0.6654, 0.5172, 0.6815], ["O", 0.0611, 0.2351, 0.9208], ["O", 0.2338, 0.0056, 0.7559], ["O", 0.2072, 0.3286, 0.6263], ["O", 0.6085, 0.5131, 0.9647], ["O", 0.6849, 0.7794, 0.7658], ["O", 0.4628, 0.9849, 0.9612], ["O", 0.6428, 0.032, 0.7642], ["O", 0.4649, 0.2116, 0.8793], ["Si", 0.881, 0.2666, 0.7005], ["O", 0.5893, 0.1098, 0.6709], ["Ti", 0.7274, 0.5787, 0.9341], ["O", 0.3747, 0.6986, 0.6795], ["O", 0.1941, 0.8495, 0.7143], ["O", 0.3389, 0.4432, 0.6981], ["Ti", 0.0517, 0.7295, 0.7467], ["O", 0.745, 0.2068, 0.721], ["Si", 0.9295, 0.5182, 0.6605], ["O", 0.806, 0.7413, 0.6243], ["O", 0.1284, 0.4459, 0.8714], ["O", 0.8849, 0.1975, 0.8703], ["O", 0.0999, 0.1314, 0.7229], ["O", 0.4121, 0.2435, 0.7925], ["O", 0.1606, 0.187, 0.6738], ["Si", 0.7855, 0.8065, 0.8488], ["O", 0.6262, 0.4204, 0.9126], ["Ti", 0.9887, 0.0322, 0.6947], ["Si", 0.3759, 0.6023, 0.7059], ["Si", 0.3286, 0.9936, 0.9502], ["O", 0.4638, 0.0247, 0.7296], ["O", 0.2725, 0.8982, 0.6608], ["O", 0.7101, 0.7222, 0.92], ["O", 0.3276, 0.1184, 0.7013], ["Ti", 0.1863, 0.6298, 0.8717], ["O", 0.7633, 0.9868, 0.9146], ["O", 0.6799, 0.213, 0.9038], ["O", 0.3185, 0.1663, 0.6323], ["Ti", 0.497, 0.1979, 0.6584], ["O", 0.027, 0.3496, 0.7163], ["O", 0.8643, 0.1253, 0.6838], ["O", 0.0576, 0.6637, 0.6734], ["O", 0.2373, 0.3289, 0.9634], ["Si", 0.2265, 0.3174, 0.9297], ["O", 0.7611, 0.7825, 0.8151], ["O", 0.7288, 0.3919, 0.8633], ["O", 0.5442, 0.3516, 0.68], ["O", 0.8557, 0.062, 0.7958], ["Si", 0.3186, 0.1254, 0.8964], ["Ti", 0.7614, 0.6549, 0.7885], ["Si", 0.5302, 0.844, 0.8491], ["Ti", 0.2814, 0.2631, 0.7099], ["O", 0.8982, 0.598, 0.9142], ["O", 0.6788, 0.8609, 0.9621], ["O", 0.8054, 0.1564, 0.6276], ["O", 0.3971, 0.3105, 0.7412], ["O", 0.1309, 0.668, 0.7682], ["O", 0.1839, 0.8426, 0.9599], ["O", 0.2675, 0.5891, 0.7301], ["Ti", 0.7045, 0.7333, 0.7289], ["O", 0.8552, 0.183, 0.9628], ["O", 0.8336, 0.8933, 0.7126], ["O", 0.9888, 0.0158, 0.9619], ["O", 0.0133, 0.5197, 0.9608], ["O", 0.6086, 0.6079, 0.6648], ["O", 0.5049, 0.7809, 0.9168], ["Ti", 0.0845, 0.4989, 0.742], ["O", 0.9821, 0.5734, 0.7262], ["O", 0.6026, 0.259, 0.7576], ["O", 0.017, 0.3274, 0.8244], ["O", 0.9905, 0.3659, 0.7694], ["Si", 0.6248, 0.3137, 0.8898], ["O", 0.7001, 0.8776, 0.6524], ["Ti", 0.0003, 0.242, 0.7913], ["O", 0.2786, 0.6878, 0.6245], ["Si", 0.5114, 0.3328, 0.7658], ["O", 0.0391, 0.9014, 0.6809], ["O", 0.3057, 0.4774, 0.9176], ["O", 0.3688, 0.7329, 0.8576], ["Si", 0.6716, 0.7267, 0.6412], ["O", 0.3233, 0.1231, 0.964], ["O", 0.3263, 0.6536, 0.9638], ["Si", 0.0386, 0.2949, 0.8565], ["Ti", 0.37, 0.8059, 0.6511], ["O", 0.5357, 0.6944, 0.7173], ["O", 0.8837, 0.3727, 0.6766], ["O", 0.5463, 0.6757, 0.617], ["Si", 0.1784, 0.1835, 0.6404], ["O", 0.189, 0.6692, 0.9102], ["O", 0.2933, 0.2343, 0.9142], ["O", 0.5546, 0.8662, 0.8154], ["O", 0.8859, 0.6773, 0.9616], ["Si", 0.1332, 0.8282, 0.6808], ["Ti", 0.8553, 0.5648, 0.8504], ["Si", 0.3125, 0.0105, 0.7263], ["O", 0.7074, 0.5796, 0.7128], ["Si", 0.6576, 0.8287, 0.9292], ["O", 0.1913, 0.0342, 0.8746], ["Ti", 0.7212, 0.0935, 0.8876], ["Ti", 0.3315, 0.6452, 0.9277], ["O", 0.794, 0.5367, 0.6625], ["O", 0.1507, 0.2232, 0.7812], ["O", 0.9685, 0.5078, 0.6286], ["O", 0.6492, 0.8085, 0.8611], ["O", 0.1246, 0.2119, 0.8553], ["O", 0.8295, 0.5776, 0.8132], ["O", 0.1497, 0.0349, 0.82]]}, "definitions": "The barrier for holes is the channel's valence edge less the insulator's, and that for electrons is the insulator's conduction edge less the channel's. By our own rule, the glass's valence edge passes over one filled level for every 20 anions, which in oxides usually puts it 0.2 to 0.7 eV under the highest, and with nitrogen can put it further. Its conduction edge passes over up to as many empty levels that are spread over fewer than ten atoms.", "run_times": ["r²SCAN and HSE06 on the channel's crystal (4 atoms): 11 s on 16 vCPUs (Intel Xeon).", "melt, quench and vibrations of the glass with PET-MAD, 6 runs (108 atoms): 1,523 to 1,794 s each on 4 vCPUs (AMD EPYC).", "r²SCAN relaxation of the glass in the DFT code, 6 runs (108 atoms): 120 to 545 s each on 16 vCPUs (AMD EPYC, Intel Xeon).", "levels of the glass in the DFT code, once with HSE06 and twice with dielectric-dependent PBE0, 6 runs (108 atoms): 301 to 599 s each on 16 vCPUs (AMD EPYC, Intel Xeon).", "melt and quench of the insulator on the channel with PET-MAD, 10 runs (291 atoms): 601 to 1,738 s each on 16 vCPUs (AMD EPYC, Intel Xeon).", "r²SCAN relaxation of the stack in the DFT code, 10 runs (381 atoms): 398 to 721 s each on 16 vCPUs (AMD EPYC, Intel Xeon)."]}